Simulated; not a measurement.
{"formula": "Y4GeTe2Se", "space_group": "P2/m", "property": "Bader charges", "method": {"name": "r²SCAN+rVV10, with Bader's analysis of the density", "program": "our DFT code", "known_error": "In our tests on over 100 crystals, our DFT code's and VASP's mean charges of an element differed by 0.01 e in the median, and by about 0.3 e at most, in perchlorates, where our DFT code's match a calculation with all the electrons."}, "notes": ["A Bader charge is not an oxidation state: in a salt it's usually smaller, and in an alloy it also counts how the atoms share the space.", "Our own script averages the atoms' charges, and gives any maximum of the density on a bond between two like atoms of a non-metal or metalloid to those atoms.", "Electrons between the atoms, as in an electride, count as an atom's unless the density has a maximum there.", "The values leave out spin–orbit coupling."], "structure": {"cell": {"a": 7.258, "b": 4.197, "c": 7.444, "beta": 109.07}, "sites": [["Y", "2m", 0.2516, 0, 0.7796], ["Y", "2n", 0.2326, 0.5, 0.2197], ["Ge", "1a", 0, 0, 0], ["Te", "1f", 0, 0.5, 0.5], ["Te", "1g", 0.5, 0, 0.5], ["Se", "1e", 0.5, 0.5, 0]], "relaxed_in": "r²SCAN+rVV10", "starting_structure": "a calculated one from the Alexandria database"}, "values": {"mean_charges_e": {"Y": 1.7, "Ge": -2.23, "Te": -1.46, "Se": -1.64}, "mean_basin_volumes_Å3": {"Y": 16.6, "Ge": 35.0, "Te": 40.1, "Se": 32.6}}, "ground_state": {"method": "r²SCAN+rVV10", "program": "our DFT code", "energy_above_hull_meV_per_atom": 0, "magnetic_order": "none"}, "run_times": {"this_property": ["Our DFT code, r²SCAN+rVV10 single point with Bader charges (8 atoms, 420 k-points): 17 s on 16 vCPUs (AMD EPYC)."]}}